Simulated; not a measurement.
{"formula": "Li3NiCoMnO6", "space_group": "C2", "property": "the electronic and static permittivities, Born charges and optical vibrations at Γ", "method": {"name": "the dielectric response, starting from the crystal as relaxed in LDA", "program": "our DFT code", "run_in": "LDA", "as_run": ["Our DFT code calculated the response to a field and the vibrations at Γ by perturbation theory in LDA, for the relaxed crystal, in its magnetic order and averaged over that order's domains."], "by_quantity": ["birefringence: LDA, of the electrons alone, at long wavelengths; in size", "refractive index: LDA, of the electrons alone, at long wavelengths"], "in_general": "Perturbation theory gives the electronic permittivity and, except in most magnets, the Born charges. Where it can't take the ground state's functional, another stands in. Harmonic vibrations give the ions' part. Against measurements, r²SCAN's electronic permittivity was typically 5% off (HSE06's 2%), at worst 31% high or 66% low, and the top frequency 3%. Across 120 crystals, r²SCAN's static permittivity was typically 4% off below 20, and 21% above. Our DFT code gives the electrons' response and force constants. A repeat uses VASP. Our own scripts take slopes where runs give only forces or Berry phases, impose symmetry and sum rules, find the modes, and apply Gonze and Lee's formulas.", "caveats": ["In our tests r²SCAN's ε∞ was 7% above measurement in GaAs, but 29% in Cu₂O, whose band edge has d states.", "The real crystal has Ni, Co and Mn mixed on one site. This is an ordered model of it."]}, "notes": ["Our DFT code calculated the response to a field and the vibrations at Γ by perturbation theory in LDA, for the relaxed crystal, in its magnetic order and averaged over that order's domains."], "caution": "Some of these results are doubtful; see the notes after them.", "structure": {"cell": {"a": 4.853, "b": 8.447, "c": 4.884, "beta": 109.43}, "sites": [["Li", "2a", 0, 0, 0], ["Li", "2a", 0, 0.3285, 0], ["Li", "2a", 0, 0.6708, 0], ["Ni", "2b", 0, 0.1643, 0.5], ["Co", "2b", 0, 0.8324, 0.5], ["Mn", "2b", 0, 0.4996, 0.5], ["O", "4c", 0.2268, 0.6659, 0.7275], ["O", "4c", 0.25, 0.4903, 0.2746], ["O", "4c", 0.2476, 0.3404, 0.7228]], "relaxed_in": "LDA", "starting_structure": "a calculated one from the Materials Project"}, "values": {"electronic_permittivity": 10.5, "static_permittivity": 21.1, "refractive_index": 3.24, "birefringence": 1.352, "lowest_optical_vibration_at_Γ_in_cm⁻¹": 190, "highest_vibration_at_Γ_without_the_longitudinal_shift_in_cm⁻¹": 594, "highest_vibration_at_Γ_with_the_longitudinal_shift_in_cm⁻¹": 626}, "notes_on_the_results": {"notes": ["Electronic permittivity ε∞, with the ions held: 13.25 along b, and from 5.23 to 13.00 in the plane of a and c, with a mean of 10.50. Well below the gap and above the vibrations, the mean gives a refractive index of 3.240, and the birefringence is 1.352. In LDA, whose gaps are usually too narrow, the least direct gap is only 0.58 eV, so the index and the figures that follow from it may be too large. In our tests r²SCAN's ε∞ was 7% above measurement in GaAs, but 29% in Cu₂O, whose band edge has d states.", "Born charges in e, as means over directions, with their range over an element's sites: Li +1.31 to +1.34, Ni +1.40, Co +1.53, Mn +4.71, O −1.97 to −1.89.", "Static permittivity, with the ions free and the cell held: 24.8 along b, and from 13.5 to 25.0 in the plane of a and c, with a mean of 21.1. Of the 10.6 that the ions add to the mean, 1.63 comes from the vibration at 238 cm⁻¹ (kinetic energy 91% Li), 1.35 from that at 230 cm⁻¹ (86% Li) and 0.89 from that at 436 cm⁻¹ (52% Li and 38% O). The lowest vibration that adds 0.1 or more is at 190 cm⁻¹ (64% Ni, 14% O and 11% Mn), and adds 0.29. The polar vibrations' mean frequency, weighted by what each adds and taken over inverse squares, is 308 cm⁻¹.", "Optical vibrations at Γ, without the longitudinal shift, run from 190 to 594 cm⁻¹, and number 33. The lowest one's kinetic energy is 64% Ni, 14% O and 11% Mn, and the highest one's 100% O. With the field that a long polar wave brings, the highest frequency in any direction is 626 cm⁻¹, and that vibration's kinetic energy is 53% O and 33% Li."], "on_the_method": {"caveats": ["In LDA, whose gaps are usually too narrow, the least direct gap is only 0.58 eV, so the index and the figures that follow from it may be too large."]}}, "run_times": {"this_calculation": ["Our DFT code, LDA DFPT Γ-point phonons, permittivity and Born charges with their ground state (24 atoms, 224 k-points, 256-point k-mesh for the field's response in a reduced basis, spin-polarised): 4.1 h on 16 vCPUs (AMD EPYC)."]}}